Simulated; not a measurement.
{"formula": "TaNb12Al3", "space_group": "Pmmm", "property": "optical response and colour of a metal", "method": {"name": "r²SCAN", "program": "dft", "known_error": "In our tests on 21 metals, its reflectance near 633 nm missed the measured one by 4 percentage points in the median, but by 19 to 28 in copper, TiN and AuAl₂, and in an earlier test by 38 in VN."}, "notes": ["The spectrum is that of independent particles, without local fields or spin–orbit coupling. The free electrons' damping isn't calculated, but taken as 0.1 eV. The transitions between bands are smeared by 0.1 eV, and their lifetimes, which would smooth peaks and dips, are left out.", "A reflectance is a flat surface's at normal incidence, and the colour is that of its mirror reflection in daylight. They and ε are means over polarisations. The film is free-standing and has that mean ε, and the sunlight is AM1.5G. The sphere is far smaller than the wavelength, and a value for a range is a mean over photon energy.", "The lowest plasmon is taken as the first energy at which ε₁ rises through zero with an ε₂ under 2, or under 5 if that zero is sharp. The strongest peak of energy loss can lie far higher. Over 8 eV ε₁ often grazes zero, so the plasmon can be many eV wide, and another zero could have counted. Its energy hasn't been tested against measurement."], "structure": {"cell": {"a": 5.185, "b": 5.245, "c": 10.383}, "sites": [["Ta", "1a", 0, 0, 0], ["Nb", "2k", 0.2485, 0.5, 0], ["Nb", "2l", 0.2408, 0.5, 0.5], ["Nb", "2s", 0.5, 0, 0.1268], ["Nb", "2s", 0.5, 0, 0.3766], ["Nb", "4u", 0, 0.2465, 0.2524], ["Al", "1c", 0, 0, 0.5], ["Al", "2t", 0.5, 0.5, 0.2513]], "relaxed_in": "r²SCAN", "starting_structure": "a calculated one from the Alexandria database"}, "values": {"unscreened_plasma_energy_of_free_electrons_eV": 3.0, "least_unscreened_plasma_energy_over_polarisations_eV": 2.92, "polarisation_of_plasmon_and_onset": "none, as they are those of the mean ε", "lowest_plasmon_eV": 19.99, "interband_onset_eV": null, "reflectance_percent": {"450 nm": 58, "550 nm": 61, "633 nm": 63, "650 nm": 63}, "permittivity_at_633_nm": {"ε1": -5.9, "ε2": 28}, "interband_ε2": {"0.5 eV": 131, "0.75 eV": 78, "1 eV": 57, "1.25 eV": 48, "1.5 eV": 37, "2 eV": 27, "3 eV": 18, "5 eV": 11}, "plasmonic_quality_−ε1/ε2_at_633_nm": 0.21, "colour_CIELAB": {"L*": 82, "a*": 0, "b*": 3, "C*": 3}, "sunlight_absorbed_by_an_opaque_piece_percent": 34, "daylight_through_a_10_nm_film_percent": 17, "width_of_hyperbolic_range_eV": 0.0, "absorption_of_a_small_sphere_in_water_um2_per_um3": {"400 to 700 nm": 12, "700 to 1350 nm": 3.5}, "mean_interband_ε2_from_800_to_2500_nm": 64}, "ground_state": {"method": "r²SCAN", "program": "dft", "energy_above_hull_meV_per_atom": 7, "magnetic_order": "none"}, "notes_on_the_results": {"notes": ["The free electrons' plasma energy is 3.00 eV (3.1 along a, 2.9 along b and 3.0 along c). With the transitions between bands, the lowest plasmon lies at 19.99 eV, where the mean ε₁ rises through zero and ε₂, with the free electrons' part, is 0.43.", "The mean ε₂ of the transitions between bands is already over 1 at 0.3 eV, the lowest energy that is looked at, so no onset is given. A clear window, in which it stays under 1 just above the plasmon, is looked for only where the plasmon lies under 5 eV.", "At 633 nm, depending on the polarisation, it reflects 63% along a, 61% along b and 64% along c, a contrast of 3 points.", "The absorption of a small sphere of it in water has no strong, clear peak between 0.5 and 5 eV, but rises to 48 μm² per μm³ by 5 eV. The sphere's plasmon needs ε₁ near −3.5 and a small ε₂."]}, "run_times": {"this_property": ["r²SCAN single point with independent-particle optics (16 atoms, 216 k-points, 239 bands, k·p interpolation between the k-points): 4.3 min on 4 vCPUs (AMD EPYC)."]}}